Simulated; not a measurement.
{"formula": "CsNaPbCl6", "space_group": "P312", "property": "effective masses", "method": {"name": "r²SCAN+rVV10 without spin–orbit coupling or phonons, as the bare bands' conductivity masses, averaged over each edge's carriers at 300 K", "program": "The DFT code and BoltzTraP2 26.3.1", "known_error": "We have no test on bands as narrow as its holes', whose masses depend strongly on the functional, and whose real carriers often hop as small polarons, while in our tests the electrons' masses of 12 semiconductors were 8% off HSE06's."}, "notes": ["A carrier's mass is the harmonic mean over directions.", "The distance to the next band is the least at one k-point, among the states within 0.1 eV of the edge.", "A density-of-states mass gives the effective density of states at 300 K, and can lie under the conductivity mass where a band isn't parabolic.", "The remaining notes are on the crystal's structure and ground state.", "The gap of a halide in r²SCAN+rVV10 is typically 25 to 35% too narrow, by our tests."], "values": {"electron_mass_mₑ": 2.7, "electron_masses_by_direction_mₑ": {"in the ab plane": 3.1, "along c": 2.1}, "electron_density_of_states_mass_mₑ": 2.0, "effective_density_of_conduction_states_at_300_K_per_cm3": 7.3e+19, "conduction_bottom_at": "Γ", "distance_to_the_next_conduction_band_eV": 4.6, "hole_mass_mₑ": 29, "hole_masses_by_direction_mₑ": {"in the ab plane": 33, "along c": 24}, "hole_density_of_states_mass_mₑ": 29, "effective_density_of_valence_states_at_300_K_per_cm3": 3.9e+21, "valence_top_at": "M", "distance_to_the_next_valence_band_eV": 0.0}, "structure": {"cell": {"a": 6.918, "c": 7.555}, "sites": [["Cs", "1a", 0, 0, 0], ["Na", "1d", "1/3", "2/3", 0.5], ["Pb", "1f", "2/3", "1/3", 0.5], ["Cl", "6l", 0.3792, 0.0235, 0.6963]], "relaxed_in": "r²SCAN+rVV10", "starting_structure": "a calculated one from the Alexandria database"}, "ground_state": {"method": "r²SCAN+rVV10", "program": "dft", "energy_above_hull_meV_per_atom": 69, "magnetic_order": "none"}, "run_times": {"this_property": ["r²SCAN+rVV10 single point with band energies, 2 runs (9 atoms, 48 k-points): 9 s (bands at 12 k-points) and 11 s (bands at 33 k-points) on 4 vCPUs (Intel Xeon).", "r²SCAN+rVV10 single point with band energies, 3 runs (9 atoms, 48 k-points): from 15 s (bands at 153 k-points) to 21 s (bands at 320 k-points) on 16 vCPUs (Intel Xeon), summing to 54 s.", "BoltzTraP2, band interpolation and Boltzmann transport (9 atoms, 9 bands, 162 irreducible k-points): 8 s on 4 vCPUs (Intel Xeon).", "Together these used 16 vCPU-minutes."]}}